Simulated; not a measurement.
{"formula": "YSbO4", "space_group": "P2_1/c", "property": "band gap under pressure", "method": {"name": "r²SCAN, from cells of slightly less and more volume with the shape and atoms relaxed, at 0 K", "program": "dft", "known_error": "In our tests of r²SCAN on nine mostly stiff crystals without moments, the gap's dE/d ln V was on average 1.0 eV from the measured one and its dE/dP 7 meV per GPa, though a soft crystal's error per GPa can be many times that."}, "notes": ["The slopes leave out spin–orbit coupling, which can change them.", "The remaining notes are on the crystal's structure and ground state.", "The gap in r²SCAN is typically 20 to 30% too narrow, by our tests."], "caution": "Some of these results are doubtful; see the notes after them.", "values": {"gap_slope_with_pressure_meV_per_GPa": 38.3, "gap_slope_with_log_volume_eV": -5.93, "least_direct_gap_slope_with_log_volume_eV": -5.18, "hydrostatic_bulk_modulus_GPa": 155}, "structure": {"cell": {"a": 7.585, "b": 5.345, "c": 7.482, "beta": 98.85}, "sites": [["Y", "4e", 0.1457, 0.2253, 0.3903], ["Sb", "4e", 0.3368, 0.7313, 0.1935], ["O", "4e", 0.1144, 0.5237, 0.1745], ["O", "4e", 0.1776, 0.0095, 0.1203], ["O", "4e", 0.3304, 0.6213, 0.9395], ["O", "4e", 0.4338, 0.0929, 0.8068]], "relaxed_in": "r²SCAN", "starting_structure": "a calculated one from the Alexandria database"}, "ground_state": {"method": "r²SCAN", "program": "dft", "energy_above_hull_meV_per_atom": 0, "band_gap_eV": 3.33, "band_gap_with_spin_orbit_eV": 3.33, "magnetic_order": "none"}, "notes_on_the_results": {"notes": ["With 2% less and more volume (steps of 0.02 in ln V), and the shape and atoms relaxed, the pressure changes by +3.23 and −2.95 GPa, which is a bulk modulus of 155 GPa. Each 1% of volume changes a by 0.46%, b by 0.26% and c by 0.31%, and the angles too.", "The r²SCAN gap changes by +118 meV when squeezed and by −119 meV when stretched, so dE/d ln V is −5.93 eV and dE/dP is 38.3 meV per GPa.", "The least direct gap changes by +100 meV when squeezed and by −108 meV when stretched, so its dE/d ln V is −5.18 eV and its dE/dP is 33.5 meV per GPa.", "In this method a strain lowers the structure's energy, so it is mechanically unstable, and these results are for it with its symmetry kept."]}, "run_times": {"this_property": ["r²SCAN relaxation in a fixed cell, 7 runs (24 atoms, 120 k-points): from 16 s (1 step) to 27 s (5 steps) on 16 vCPUs (AMD EPYC), summing to 2.5 min.", "r²SCAN single point with band energies, 3 runs (24 atoms, 32 k-points): from 6 s to 9 s (both of those: bands at 60 k-points) on 16 vCPUs, summing to 21 s.", "Together these used 46 vCPU-minutes."]}}